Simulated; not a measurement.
{"formula": "Y4RuIn3", "space_group": "P4/mmm", "property": "relaxed structure and formation energy", "method": {"name": "r²SCAN", "program": "dft", "known_error": "On alloys and other crystals with few anions or none in our tests, it missed measured formation enthalpies by 0.05 eV per atom and volumes by 1.5% on average. Its competing phases and elements may have used any of our builds. Put on one zero, their energies agreed within 0.13 meV per atom in nine of ten, but about one magnetic run in fifty ended in another state."}, "notes": ["A learned potential took the relaxation's first steps, and DFT finished it. No distortion of lower symmetry was looked for, except any that an order of spins or orbitals brings, so the crystal may be unstable against one.", "In our tests the cohesive energies of 22 transition metals missed by 0.4 eV per atom on average, and a compound carries its elements' errors in proportion.", "The states at the Fermi level are averaged over about 0.1 eV.", "A label such as Y1 counts that element's sites, in the structure's order.", "The formation energy is relative to hcp Y (ferromagnetic in r²SCAN, unlike the real metal; the moments lower that metal by about 40 meV per Y atom), hcp Ru and tetragonal In.", "Our list of phases has no other structure of this formula, so none was compared."], "values": {"formation_energy_eV_per_atom": -0.569, "energy_above_hull_meV_per_atom": 15, "cohesive_energy_eV_per_atom": 4.32, "band_gap_eV": 0.0, "states_at_fermi_level_per_eV_per_atom": 0.43, "unenhanced_sommerfeld_coefficient_mJ_per_K2_per_mol_of_atoms": 1.01, "density_g_per_cm3": 6.73, "volume_Å3_per_atom": 24.72, "magnetic_order": "antiferromagnetic", "kind_of_order_is_decided_in_this_method": true, "net_moment_μB_per_formula_unit": 0.0, "dimensions_of_bonding": 3, "is_polar": false, "nearest_neighbours_Å": {"Y–Ru": 2.98, "Y–In": 3.24}, "neighbours": {"Y1": "4 Ru at 2.98 Å, 5 Y (1 at 3.22 and 4 at 3.54 Å) and 4 In at 3.28 Å", "Y2": "8 In (4 at 3.24 and 4 at 3.27 Å) and 4 Y at 3.54 Å [cuboctahedron]", "Ru": "8 Y at 2.98 Å [cube]", "In1": "8 Y at 3.27 Å and 4 In at 3.54 Å [cuboctahedron]", "In2": "8 Y (4 at 3.24 and 4 at 3.28 Å) and 4 In at 3.54 Å"}, "shortest_distances_of_other_pairs_Å": {"Ru–Ru": 3.54, "Ru–In": 3.73}, "lowest_mixture_of_other_formulas": [{"formula": "Y16Ru5In14", "space_group": "P2/m", "share_of_atoms": 0.583, "formation_energy_eV_per_atom": -0.598, "structure_is_by_analogy": true}, {"formula": "Y3In2", "space_group": "I4/mcm", "share_of_atoms": 0.25, "formation_energy_eV_per_atom": -0.592, "structure_is_by_analogy": true}, {"formula": "Y2RuIn", "space_group": "P4/mmm", "share_of_atoms": 0.167, "formation_energy_eV_per_atom": -0.523, "structure_is_by_analogy": true}], "energy_above_that_mixture_meV_per_atom": 15}, "structure": {"cell": {"a": 3.54, "c": 15.78}, "sites": [["Y", "2g", 0, 0, 0.1019], ["Y", "2g", 0, 0, 0.3668], ["Ru", "1c", 0.5, 0.5, 0], ["In", "1d", 0.5, 0.5, 0.5], ["In", "2h", 0.5, 0.5, 0.2361]], "relaxed_in": "r²SCAN", "before_relaxation": {"source": "a calculated one from the Alexandria database", "space_group": "P4/mmm", "cell": {"a": 3.553, "c": 15.792}, "sites": [["Y", "2g", 0, 0, 0.1029], ["Y", "2g", 0, 0, 0.3679], ["Ru", "1c", 0.5, 0.5, 0], ["In", "1d", 0.5, 0.5, 0.5], ["In", "2h", 0.5, 0.5, 0.2374]]}}, "notes_on_the_results": {"notes": ["The hull is built from a list of measured and predicted phases of these elements, in the same method. Most of those were relaxed by a learned potential and then loosely by DFT, which in a few left the potential's cell as it was. Unlike the crystal, the competing phases and elements weren't searched for opposed orders of spins that no one atom holds, which could lower some of them.", "The relaxed crystal is itself among the listed phases, one from Alexandria.", "Each spin is spread over several atoms or lies between them. The spin density's absolute value adds up to 0.62 μB per formula unit, and the moments within atomic spheres, without their signs, to 0.31. The state that counts as parallel spins has a net moment of 0.40 μB per formula unit, though part of that state's own spin density is opposed, so that its absolute value adds up to 0.54. DFT often gives a metal weak moments that the real one lacks, so this one's may not be real."]}, "run_times": {"relaxation_and_ground_state": ["The learned potential PET-MAD, first guess at the structure, which DFT may not use (8 atoms): 9 s on 4 vCPUs (Intel Xeon).", "r²SCAN single point, 26 runs: from 13 s (8 atoms, 50 k-points, spin-polarised) to 3.8 min (8 atoms, 1,014 k-points, spin-polarised) on 4 vCPUs, summing to 22 min.", "r²SCAN single point (16 atoms, 128 k-points, spin-polarised, light settings): 16 s on 16 vCPUs (AMD EPYC).", "r²SCAN relaxation, 2 runs (8 atoms): 14 s (484 k-points, 6 steps) and 21 s (256 k-points, spin-polarised, 5 steps) on 16 vCPUs (AMD EPYC).", "r²SCAN single point with band energies (8 atoms, 484 k-points, bands at 130 k-points, spin-polarised): 99 s on 4 vCPUs (Intel Xeon).", "Together these used 1.8 vCPU-hours."]}}